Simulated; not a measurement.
{"formula": "Mg3MoO6", "space_group": "R3", "property": "vacancy", "of": {"defect": "Mg vacancy", "site": ["Mg", "3a", 0, 0, 0], "charge": 0}, "method": {"name": "r²SCAN supercell, relaxed in a fixed cell", "program": "dft", "known_error": "In 25 pure metals the vacancy's energy was 0.3 eV from the measured one on average and up to 1.1 eV off, and five vacancies other than O's in compounds with a gap were 0.2 to 1.1 eV too low; no alloy or metallic compound was checked, and of magnetic compounds only two oxides, whose O vacancies were 0.3 and 0.9 eV too high."}, "notes": ["Those differ slightly, which adds to the error of any difference between the runs, and can by itself fail a check.", "It is in a supercell of 80 atoms that repeats every 10.3 Å.", "In the compound the chemical potential of Mg is at most its element's, and wherever it is lower, the vacancy costs less by as much.", "Only the neutral defect was calculated, though in a crystal with a gap a charged one may cost less.", "An element's sites are numbered in the order in which the structure lists them.", "The remaining notes are on the crystal's structure and ground state.", "The gap in r²SCAN is typically 20 to 30% too narrow, by our tests."], "caution": "Some of these results are doubtful; see the notes after them.", "values": {"formation_energy_with_its_atom_put_in_its_element_eV": 8.19, "the_same_with_no_atom_moved_eV": 9.53, "element_as": "hcp Mg (space group P6_3/mmc)", "change_of_net_moment_muB": 2.0}, "structure": {"cell": {"a": 5.125, "c": 13.8}, "sites": [["Mg", "3a", 0, 0, 0], ["Mg", "3a", 0, 0, 0.2163], ["Mg", "3a", 0, 0, 0.505], ["Mo", "3a", 0, 0, 0.7085], ["O", "9b", 0.034, 0.3337, 0.7737], ["O", "9b", 0.0453, 0.6736, 0.2799]], "relaxed_in": "r²SCAN", "starting_structure": "a calculated one from the Alexandria database"}, "ground_state": {"method": "r²SCAN", "program": "dft", "energy_above_hull_meV_per_atom": 44, "magnetic_order": "none"}, "notes_on_the_results": {"notes": ["Of the sites that DFT relaxed, the cheapest is Mg1.", "Relaxing moves the nearest atoms: 6 O by 0.10 to 0.23 Å outwards.", "The crystal's gap in r²SCAN is 2.82 eV, and the vacancy leaves 2.0 empty states in it, about 0.9 eV above the valence band. Its filled levels lie up to about 0.2 eV above the valence band.", "Many real oxides, nitrides and halides trap a hole on one or two anions beside a cation's vacancy, and a functional without exact exchange tends to spread it. So such a vacancy's empty levels may lie much deeper in the gap, and nothing here shows that it is a shallow acceptor.", "A learned potential (PET-OMat) gave DFT its first guesses, and found no other low minimum by pushing the atoms around this vacancy. 12 further starting structures for DFT had a new bond between two of the vacancy's anions. Those gave no clearly lower form. Also relaxed: Mg3 from a starting structure with bonded anions, 0.23 eV higher (its largest move is O's 0.89 Å, its shortest new contact is O–O at 1.45 Å and its highest filled level lies about 0.3 eV above the valence band); Mg3 from a starting structure with bonded anions, 0.35 eV higher (its largest move is O's 0.92 Å and its shortest new contact is O–O at 1.48 Å); Mg1 from a starting structure with bonded anions, 0.54 eV higher (its largest move is O's 0.94 Å, its shortest new contact is O–O at 1.48 Å and its highest filled level lies about 0.6 eV above the valence band); Mg3 from its first guess, 0.61 eV higher; Mg2 from a starting structure with bonded anions, 0.80 eV higher; Mg2 from its first guess, 0.81 eV higher; Mg2 from a starting structure with bonded anions, 1.10 eV higher; Mg1 from a starting structure with bonded anions, 1.10 eV higher; Mg1 from a starting structure with bonded anions, 1.36 eV higher; Mg3 from a starting structure with bonded anions, 1.65 eV higher; Mg1 from a starting structure with bonded anions, 1.80 eV higher; Mg3 from a starting structure with bonded anions, 1.84 eV higher; and 2 more."]}, "run_times": {"this_property": ["The learned potential PET-OMat, relaxations of a supercell with a vacancy (79 atoms, 3 defect positions): 1.8 min on 16 vCPUs (AMD EPYC).", "r²SCAN relaxation in a fixed cell, 19 runs (2×2×2 k-mesh): from 17 s (80 atoms, 6 steps) to 66 s (79 atoms, spin-polarised, 11 steps) on 16 vCPUs (AMD EPYC), summing to 13 min.", "r²SCAN single point, 38 runs (79 atoms, spin-polarised): from 18 s to 49 s (both of those: 2×2×2 k-mesh) on 16 vCPUs (AMD EPYC), summing to 19 min.", "r²SCAN single point (10 atoms, 200 k-points): 9 s on 4 vCPUs (AMD EPYC).", "r²SCAN single point (10 atoms, 4×4×4 k-mesh): 5 s on 4 vCPUs (Intel Xeon Platinum 8488C).", "r²SCAN single point, 2 runs (79 atoms, 2×2×2 k-mesh, spin-polarised): 2.5 to 2.8 min each on 16 vCPUs (AMD EPYC).", "Together these used 10 vCPU-hours.", "Its runs, timed or not, include those on the perfect crystal, but not any shared ones behind its element's energy."]}}